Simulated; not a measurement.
{"formula": "Hg3TeS2F6", "space_group": "P-3m1", "property": "Bader charges", "method": {"name": "r²SCAN+rVV10, with Bader's analysis of the density", "program": "our DFT code", "known_error": "In our tests on over 100 crystals, our DFT code's and VASP's mean charges of an element differed by 0.01 e in the median, and by about 0.3 e at most, in perchlorates, where our DFT code's match a calculation with all the electrons."}, "notes": ["A Bader charge is not an oxidation state: in a salt it's usually smaller, and in an alloy it also counts how the atoms share the space.", "Our own script averages the atoms' charges, and gives any maximum of the density on a bond between two like atoms of a non-metal or metalloid to those atoms.", "The values leave out spin–orbit coupling.", "The remaining notes are on the crystal's structure and ground state.", "The gap of a halide in r²SCAN+rVV10 is typically 25 to 35% too narrow, by our tests."], "values": {"mean_charges_e": {"Hg": 0.78, "Te": 2.78, "S": -0.31, "F": -0.75}, "mean_basin_volumes_Å3": {"Hg": 27.8, "Te": 13.0, "S": 25.7, "F": 15.8}}, "structure": {"cell": {"a": 7.769, "c": 4.638}, "sites": [["Hg", "3e", 0.5, 0, 0], ["Te", "1b", 0, 0, 0.5], ["S", "2d", "1/3", "2/3", 0.1677], ["F", "6i", 0.1287, 0.8713, 0.2564]], "relaxed_in": "r²SCAN+rVV10", "starting_structure": "a calculated one, made by putting other elements into a structure from the Materials Project or the Crystallography Open Database and relaxing it with the learned potential PET-OMat"}, "ground_state": {"method": "r²SCAN+rVV10", "program": "our DFT code", "energy_above_hull_meV_per_atom": 98, "magnetic_order": "none"}, "run_times": {"this_property": ["Our DFT code, r²SCAN+rVV10 single point with Bader charges (12 atoms, 200 k-points): 22 s on 4 vCPUs (Intel Xeon)."]}}